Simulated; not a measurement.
{"formula": "AsP", "space_group": "P2_1/m", "property": "one free layer's structure and bands, and the energy to peel it off the crystal", "method": {"name": "r²SCAN+rVV10, with HSE06 for the gap that is marked so", "program": "dft", "known_error": "In our tests its exfoliation energies lay within the wide scatter of measurements for three crystals and 35% under the one measurement for a fourth, the gaps of 11 monolayers were on average a fifth narrower than tunnelling spectra give on a substrate (which itself narrows them), and the ionisation energies of three dichalcogenides were within 0.15 eV of the usual values on a substrate, so that with the narrow gaps their affinities came out 0.4 to 0.6 eV too large, while wide-gap BN's ionisation energy was 1.5 eV too small. Those tests were all without HSE06."}, "notes": ["X lies along the layer's a, and Y along its b.", "The layer's values leave out spin–orbit coupling.", "The layer was relaxed with about 14 Å of vacuum between its images, keeping its symmetry, and wasn't tested for distortions or unstable vibrations. Its cell is converged to about 0.3% by its stress, with any steps made between relaxations in fixed cells.", "The space group and the ground state are the bulk crystal's, as are the sizes of the errors in the later notes, though their warnings about the method hold for the layer too."], "caution": "Some of these results are doubtful; see the notes after them.", "values": {"exfoliation_energy_meV_per_Å2": 15.4, "exfoliation_energy_meV_per_atom": 78, "layer_band_gap_eV": 1.77, "layer_gap_is_direct": false, "layer_least_direct_gap_eV": 1.95, "layer_valence_top_at": "Γ", "layer_conduction_bottom_at": "a point 0.8 of the way from Γ to Y", "layer_band_gap_hse06_eV": 2.16, "layer_ionisation_energy_eV": 5.82, "layer_electron_affinity_eV": 4.05, "layer_magnetic_order": "none", "layer_thickness_between_outermost_nuclei_Å": 1.44, "layer_strain_when_freed_percent": -0.4, "layer_spacing_in_the_crystal_Å": 4.64, "shortest_contact_between_layers_Å": 3.79}, "structure": {"free_layer": {"layer_group_in_its_standard_setting": "p2_1/m11", "cell": {"a": 3.404, "b": 5.919, "gamma": 90.0}, "columns": ["element", "x", "y", "height_Å"], "atoms": [["As", 0.75, 0.0859, -0.718], ["As", 0.25, 0.9141, 0.718], ["P", 0.25, 0.5807, -0.585], ["P", 0.75, 0.4193, 0.585]], "relaxed_in": "r²SCAN+rVV10"}, "bulk_crystal": {"cell": {"a": 4.636, "b": 3.416, "c": 5.945, "beta": 90.6}, "sites": [["As", "2e", 0.1543, 0.25, 0.0879], ["P", "2e", 0.8736, 0.25, 0.4188]], "relaxed_in": "r²SCAN+rVV10", "starting_structure": "a calculated one from the Alexandria database"}}, "ground_state": {"method": "r²SCAN+rVV10", "program": "dft", "energy_above_hull_meV_per_atom": 57, "magnetic_order": "none"}, "notes_on_the_results": {"notes": ["Where the edges lie is less sure than the gap, since other valleys may come close.", "In HSE06, by the DFT code, at the same positions and without spin–orbit coupling, the layer's gap is 2.16 eV, indirect by 0.18 eV. The crystal's gap in HSE06 is 0.24 eV.", "The shortest contact between the crystal's layers is As–As, which may be partly a chemical bond, unlike those in the van der Waals crystals of our tests.", "The remaining notes are on the crystal's structure and ground state.", "The crystal's relaxation moved far from the starting structure.", "Another structure of this formula, one from the Materials Project in space group C2/m, lies 32 meV per atom below the crystal.", "The ground state's bands, in r²SCAN+rVV10, touch or overlap only slightly, and that functional can close a real gap."]}, "run_times": {"this_property": ["r²SCAN+rVV10 single point, 11 runs (4 atoms, 2,240 k-points): 8 to 18 s each on 16 vCPUs (AMD EPYC), summing to 2.3 min.", "r²SCAN+rVV10 single point, 2 runs (4 atoms, cell with vacuum): 8 s (28 k-points) and 14 s (160 k-points) on 4 vCPUs (AMD EPYC).", "r²SCAN+rVV10 relaxation in a fixed cell, 4 runs (4 atoms, 160 k-points, cell with vacuum): from 8 s (6 steps) to 11 s (4 steps) on 16 vCPUs (AMD EPYC), summing to 39 s.", "r²SCAN+rVV10 single point with band energies, 6 runs (4 atoms, 28 k-points, cell with vacuum): from 7 s to 11 s (both of those: bands at 10 k-points) on 4 vCPUs (AMD EPYC), summing to 57 s.", "HSE06 single point with band energies, 2 runs (4 atoms): 9 s (30 k-points, bands at 8 k-points) and 12 s (160 k-points, bands at 5 k-points) on 16 vCPUs (AMD EPYC).", "Together these used 58 vCPU-minutes."]}}